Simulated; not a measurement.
{"formula": "K4BeP2", "space_group": "R-3m", "property": "point defect", "of": {"defect": "interstitial P"}, "method": {"name": "HSE06 supercell at one k-point, with the atoms held where r²SCAN+rVV10 left them after a search in PBEsol, and corrected for its size", "program": "VASP 6.6.1, with our DFT code for the band gap and the permittivities, and pydefect 0.10.1 for the correction", "known_error": "This sort of defect wasn't checked systematically, but donors' levels deeper than 0.1 eV were 0.3 eV from measured ones on average, and anion vacancies' 0.5 eV; it binds localised holes less deeply than our study in r²SCAN, by up to 2 eV in the widest gaps."}, "notes": ["Charges from +1 to −3 were calculated, in a supercell of 56 atoms whose images lie 11.1 Å apart. There, at one mean-value k-point, away from Γ, VASP relaxed 20 defect structures with PBEsol, and then, with r²SCAN+rVV10, the best at each charge that the defect held. A relaxation stops, often at its first step in the second functional, once it is predicted to gain under 4 meV more in the first or 8 meV in the second, and that gain is counted. One that runs out of steps may have up to 50 meV left. The size correction (after Kumagai and Oba) uses a static permittivity of 6.4 to 10.0 by axis.", "Each charge's spin was chosen at a k-point that splits degenerate levels, and in PBEsol unless another came close there, so a higher one may be the true one. Only its likeliest places were calculated, so a lower one may have been missed. Only the nearest neighbours are listed, so longer bonds may be left out.", "The remaining notes are on the crystal's structure and ground state.", "The gap in r²SCAN+rVV10 is typically 20 to 30% too narrow, by our tests."], "structure": {"cell": {"a": 5.529, "c": 25.056}, "sites": [["K", "6c", 0, 0, 0.2085], ["K", "6c", 0, 0, 0.3761], ["Be", "3a", 0, 0, 0], ["P", "6c", 0, 0, 0.0791]], "relaxed_in": "r²SCAN+rVV10", "starting_structure": "a measured one from the Crystallography Open Database"}, "values": {"host_band_gap_eV": 1.89, "stable_charges": [0, -1], "further_charges_may_be_stable": true, "transition_levels": [{"charges": "0/-1", "above_valence_band_eV": 1.6, "below_conduction_band_eV": 0.28}]}, "ground_state": {"method": "r²SCAN+rVV10", "program": "our DFT code", "energy_above_hull_meV_per_atom": 0, "magnetic_order": "none"}, "notes_on_the_results": {"notes": ["VASP then ran HSE06 on three of the defect's structures and on the perfect cell, with the atoms held. Those are the states that were stable in r²SCAN or might become so, and the hybrid hasn't tested any other charge. The valence-band top is the perfect cell's highest level, moved by r²SCAN's step from its k-point to the true top, and the gap of 1.9 eV is HSE06's by our DFT code.", "As the Fermi level rises through the gap, the defect's charge goes from 0 to −1. (0/−1) lies 1.60 eV above the valence-band top and 0.28 eV below the conduction-band bottom. No positive state was found to be stable in the gap (but no starting structure put a second hole into the first one's distortion).", "Counting from the valence-band top, the study from r²SCAN+rVV10's energies, in the same gap, has no level in the gap. That study's energy at a charge of 0 isn't plain r²SCAN's, whose self-interaction tends to spread a carrier. The trapped hole's energy is taken from its orbital, as calculated in the same structure without that carrier.", "At a charge of −1, it has 1 Be at 2.11 Å, 1 P at 2.25 Å and 1 K at 3.01 Å, and one P atom has moved 1.1 Å away from it. At a charge of 0, with one unpaired electron and 74% of the atoms' spin on two P, it has 1 Be at 2.13 Å, 1 P at 2.13 Å and 1 K at 3.05 Å, and one P atom has moved 1.1 Å away from it.", "With self-interaction taken out, the study in r²SCAN traps a hole 1.96 eV from the valence-band top, at a charge of 0. Methods can differ by half an eV or more on such a carrier, even on one structure."]}, "run_times": {"this_property": ["Our DFT code, r²SCAN single point, 2 runs (7 atoms): 3 s (49 k-points) and 6 s (196 k-points) on 4 vCPUs (AMD EPYC).", "Our DFT code, r²SCAN single point with band energies, 2 runs (7 atoms, 49 k-points): 3 s (bands at 9 k-points) and 7 s (bands at 36 k-points) on 4 vCPUs (AMD EPYC).", "Our DFT code, HSE06 single point with band energies (7 atoms, 49 k-points, bands at 1 k-point): 20 s on 16 vCPUs (Intel Xeon).", "Our DFT code, r²SCAN single point with band energies (7 atoms, 108 k-points, bands at 4 k-points): 5 s on 4 vCPUs (Intel Xeon).", "Our DFT code, r²SCAN DFPT Γ-point phonons, permittivity and Born charges with their ground state (7 atoms, 108 k-points, further k-points of its own for the field's response): 24 s on 16 vCPUs (Intel Xeon).", "pydefect, finite-size charge corrections, 28 runs: 2 to 3 s each on 4 vCPUs, summing to 66 s.", "Its runs, timed or not, include those on the perfect crystal, and the semilocal search for the defect's structures."]}}